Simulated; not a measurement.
{"formula": "BiAsSe3", "space_group": "R3m", "property": "piezoelectric response", "method": {"name": "r²SCAN+rVV10, from the Berry phases and stresses of strained cells, the Born charges and the vibrations at Γ, at 0 K, with the response to a field in r²SCAN", "program": "dft", "known_error": "In our tests of r²SCAN on three crystals like wurtzite, d₃₃ was 2 to 20% from the measured one, and a soft crystal's coefficients, or those whose electrons' and atoms' parts largely cancel, can be much further off."}, "notes": ["The coefficients are the independent ones of one domain, in Voigt's notation, with x along a and y in the plane of a and b. e is for a held strain, and d for a free crystal.", "The values leave out spin–orbit coupling.", "The remaining notes are on the crystal's structure and ground state.", "The ground state's two gaps alone don't show whether spin–orbit coupling has inverted the bands.", "Without spin–orbit coupling, the gap in r²SCAN+rVV10 of a compound of Pb, Bi or Po can be far wider than the real one, as it is in PbTe and Bi₂Te₃.", "With spin–orbit coupling a gap in r²SCAN+rVV10 is usually too narrow, unless the bands are inverted, so it needn't be nearer the real one than the gap without."], "caution": "Some of these results are doubtful; see the notes after them.", "structure": {"cell": {"a": 3.954, "c": 28.77}, "sites": [["Bi", "3a", 0, 0, 0], ["As", "3a", 0, 0, 0.2044], ["Se", "3a", 0, 0, 0.3912], ["Se", "3a", 0, 0, 0.5966], ["Se", "3a", 0, 0, 0.8237]], "relaxed_in": "r²SCAN+rVV10", "starting_structure": "a calculated one, made by putting other elements into a structure from the Materials Project or the Crystallography Open Database and relaxing it with the learned potential PET-OMat"}, "values": {"largest_longitudinal_e_C_per_m2": null, "largest_longitudinal_d_pC_per_N": null, "largest_shear_d_pC_per_N": null, "size_of_hydrostatic_d_pC_per_N": null, "largest_longitudinal_g_mV_m_per_N": null, "largest_thickness_coupling_k2_percent": null, "largest_shear_thickness_coupling_k2_percent": null, "largest_clamped_film_e31f_C_per_m2": null, "largest_harvesting_figure_GPa": null, "e_C_per_m2": null, "d_pC_per_N": null}, "ground_state": {"method": "r²SCAN+rVV10", "program": "dft", "energy_above_hull_meV_per_atom": 53, "magnetic_order": "none"}, "notes_on_the_results": {"notes": ["The numbers that follow are only as calculated, and are too unsure to count as results. A small error in the forces would change the coefficients e by more than a quarter, mostly through the vibration at 31 cm⁻¹. That vibration's kinetic energy is 78% As and 20% Se.", "Piezoelectric stress coefficients, with x along a and y in the plane of a and b: e₁₅ = 1.41, e₂₂ = 7.02, e₃₁ = −0.01 and e₃₃ = 0.11 C/m². Strain coefficients, for a free crystal, as calculated but too unsure to count: d₁₅ = −35.9, d₂₂ = 138, d₃₁ = −0.7 and d₃₃ = 3.7 pC/N.", "Elastic constants, with the atoms free and no field: C₁₁ = 88.2, C₁₂ = 35.4, C₁₃ = 19.7, C₃₃ = 37.3, C₄₄ = 18.4 and C₁₄ = −7.5 GPa.", "The longitudinal e is largest in size along (x, y, z) = (0.00, 0.99, 0.13), at +7.20 C/m². Of that, +0.02 comes from the electrons with the atoms held, and +7.18 from the atoms' shifts, to which the vibration at 31 cm⁻¹ (78% As and 20% Se, by kinetic energy) gives +8.71.", "The coupling k² of a plate's longitudinal thickness vibration is too unsure to count as a result, since a strain or a vibration is so soft that a small error in its stiffness would change it by more than a quarter. A shear thickness vibration's k² is too unsure to count as a result, since a small error in the forces would change it by more than a quarter.", "A clamped film's transverse coefficient e₃₁,f is too unsure to count as a result, since a small error in the forces would change it by more than a quarter.", "The strain coefficients d are too unsure to count one by one, since together they would change by more than a quarter with C₁₁, C₂₂, … C₆₆ each 1 GPa stiffer and the vibrations stiffer by their likely error. Most of that change comes from the vibrations, the lowest of which is at 31 cm⁻¹. So stiffened, the largest longitudinal d would be 101 pC/N and the largest shear coefficient would be 199 pC/N. A plate's largest voltage coefficient g is less sensitive, and is 25.0 mV m/N in size, with the field along c. The hydrostatic coefficient, which is the polarisation that an equal pressure on all sides gives, is less sensitive, and is 2.3 pC/N in size. For a field along the polar axis, in whichever sense gives the larger result, the least of the three principal strain coefficients is −0.7 pC/N. That is no further from zero than its error of 0.8 pC/N, so its sign isn't settled.", "Those oversensitive figures came out as follows: the longitudinal k² 10.0%, the shear k² 23.3%, e₃₁,f 9.45 C/m², e₃₁,f²/ε 16.0 GPa, the largest longitudinal d 139.7 pC/N and the largest shear coefficient 278.5 pC/N."]}, "run_times": {"this_property": ["r²SCAN+rVV10 finite-difference Γ-point phonons with their ground state, 2 runs (5 atoms): 36 s (392 k-points) and 1.9 min (1,350 k-points) on 16 vCPUs (AMD EPYC).", "r²SCAN DFPT permittivity and Born charges with their ground state (5 atoms, 392 k-points, 2,646-point k-mesh for the density and further k-points of its own for the field's response): 3.1 min on 4 vCPUs (Intel Xeon 6975P-C).", "r²SCAN+rVV10 single point with Berry-phase polarisation, 5 runs (5 atoms, 12×12×12 k-mesh): 32 to 71 s each on 16 vCPUs (AMD EPYC), summing to 4.6 min.", "Together these used 2.1 vCPU-hours."]}}